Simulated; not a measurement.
{"formula": "BaAgGe", "space_group": "Pmma", "property": "plasma frequency and Fermi velocity", "method": {"name": "r²SCAN", "program": "The DFT code and BoltzTraP2 26.3.1", "known_error": "In our tests on 28 metals, its plasma frequencies missed the measured ones by 13% in the median and were mostly too high, most of all in the magnets Fe and FeSn, at 1.7 and 2.6 times the measured."}, "notes": ["BoltzTraP2 interpolated the bands from 516 irreducible k-points. The sums over the Fermi surface are at 300 K, without spin–orbit coupling. The plasma frequency is Drude's, unscreened. All electrons are taken to have one mean free path λ, which isn't calculated. Correlations that make electrons heavier are left out."], "caution": "The crystal's structure or ground state is in some doubt; see the notes after the results.", "values": {"plasma_frequency_eV": 3.41, "rms_fermi_velocity_1e5_m_per_s": 6.56, "resistivity_times_mean_free_path_1e-16_ohm_m2": 29.3, "lowest_plasma_frequency_eV": 2.49, "highest_plasma_frequency_eV": 4.71, "resistivity_times_mean_free_path_along_best_axis_1e-16_ohm_m2": 16.4, "resistivity_times_mean_free_path_along_worst_axis_1e-16_ohm_m2": 57.0}, "structure": {"cell": {"a": 4.29, "b": 4.814, "c": 8.415}, "sites": [["Ba", "2e", 0.25, 0, 0.234], ["Ag", "2f", 0.25, 0.5, 0.6006], ["Ge", "2f", 0.25, 0.5, 0.9158]], "relaxed_in": "r²SCAN", "starting_structure": "a calculated one from the Alexandria database"}, "ground_state": {"method": "r²SCAN", "program": "dft", "energy_above_hull_meV_per_atom": 49, "magnetic_order": "none"}, "notes_on_the_results": {"notes": ["The plasma frequency is 4.71 eV along a, 2.54 along b and 2.49 along c, with a root mean square of 3.41. On their own k-mesh, these sums have 0.30 states per eV and atom at the Fermi level.", "The resistivity times λ is 16.4 × 10⁻¹⁶ Ω m² along a, 42.0 along b and 57.0 along c, with a harmonic mean of 29.3.", "The remaining notes are on the crystal's structure and ground state.", "Another structure of this formula, one from OQMD in space group Imm2, lies 16 meV per atom below the crystal."]}, "run_times": {"this_property": ["r²SCAN single point with band energies (6 atoms, 252 k-points, bands at 80 k-points): 27 s on 4 vCPUs (Intel Xeon).", "r²SCAN single point with band energies, 4 runs (6 atoms, 252 k-points): from 7 s (bands at 516 k-points) to 12 s (bands at 320 k-points) on 16 vCPUs, summing to 34 s.", "BoltzTraP2, band interpolation and Boltzmann transport, 3 runs (6 atoms, 4 bands): from 5 s (80 irreducible k-points) to 6 s (516 irreducible k-points) on 4 vCPUs (Intel Xeon), summing to 16 s.", "Together these used 12 vCPU-minutes."]}}